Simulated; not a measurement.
{"formula": "Li3Nd2HoS6", "space_group": "C2/m", "property": "band gap", "method": {"name": "HSE06, without phonons or spin–orbit coupling", "program": "our DFT code", "known_error": "In our tests on six semiconductors with 4f electrons in the core, HSE06's gap was narrower than the measured one, mostly an edge of absorption, by 0.35 eV on average and by up to 0.6."}, "notes": ["Real 4f levels can lie within the gap, and absorb light below it.", "Coordinates of k are in the reciprocal axes of the conventional cell.", "The remaining notes are on the crystal's structure and ground state.", "Nd and Ho are calculated as trivalent, with their 4f electrons held in the core, so those moments and levels are left out. Their PAW files are pslibrary's, regenerated with an added f projector that was set by agreement with VASP."], "structure": {"cell": {"a": 6.927, "b": 12.033, "c": 6.608, "beta": 110.08}, "sites": [["Li", "2a", 0, 0, 0], ["Li", "4g", 0, 0.3442, 0], ["Nd", "4h", 0, 0.1675, 0.5], ["Ho", "2d", 0, 0.5, 0.5], ["S", "4i", 0.2593, 0, 0.7518], ["S", "8j", 0.2443, 0.339, 0.7535]], "relaxed_in": "r²SCAN", "starting_structure": "a calculated one from the Alexandria database"}, "values": {"band_gap_eV": 2.71, "gap_type": "indirect", "valence_top_at": "Γ", "conduction_bottom_at": "zone-boundary point k = (0, 1, 0)", "least_direct_gap_eV": 3.19, "least_direct_gap_at": "zone-boundary point k = (0.5, 0.5, −0.5)"}, "ground_state": {"method": "r²SCAN", "program": "our DFT code", "energy_above_hull_meV_per_atom": 22, "band_gap_eV": 2.2, "magnetic_order_without_4f_moments": "none"}, "run_times": {"this_property": ["Our DFT code, HSE06 single point with band energies (12 atoms, 36 k-points, bands at 3 k-points): 78 s on 16 vCPUs (Intel Xeon)."]}}